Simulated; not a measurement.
{"material": "amorphous InLuO₃ on GaN", "family": "amorphous insulators on GaN and silicon carbide", "design": {"channel": "GaN", "host": "Lu", "guest": "In", "share": 0.5, "nitrogen": 0}, "what": "one periodic stack of amorphous InLuO₃ and GaN(0001), with two interfaces", "formula": "Ga120In23Lu23H18N120O78", "method": "Quenched from the melt with the learned potential PET-MAD, and partly relaxed in r²SCAN with the channel's inner planes held. The barriers use this stack's line-up, HSE06 edges for the channel, and dielectric-dependent PBE0 edges for the vibrating glass. The channel is two mirrored halves, whose backs are capped with hydrogen and face each other across a gap.", "check_against_measurements": {"summary": "Barriers for holes were compared with 18 photoemission values from three groups, mostly of simple oxides on GaN. A change of insulator within one group's values was 0.63 eV off, against 1.03 eV for predicting no change, but among the metal oxides alone it was hardly better than predicting no change. Barriers for electrons failed the same check (1.6 eV off, no better than no change), and oxynitrides, the interface's own dipole and the other properties are unchecked.", "properties": {"barrier for holes": {"bar": "missed, with an error in a change of 0.63 eV, where 0.5 was allowed and predicting no change gives 1.03", "least_change_taken_as_resolved": "0.65 eV"}}, "failed": {"barrier for electrons": "an error in a change of 1.63 eV, against a bar of 0.50 and 1.60 for predicting no change"}}, "known_limit": "Against 12 measured cases on GaN and SiC, ten of this method's conduction edges were within about 0.8 eV, as often high as low. MgO's was about 3 eV too low, and that of an oxide of Al and Ti 1.5 eV too high. So a change in the barrier for electrons between insulators was no better than predicting none.", "caveats": ["By our own rule, a cell is partly crystallised if its cations' strongest Bragg peak is over half a perfect crystal's. Glassy ones have 0.15 to 0.4 of it, and some lie between.", "The hybrid's gaps of these glasses can miss those of real films by about 2 eV either way. Silica's is 9.9 eV against a measured 8.9 (Afanas'ev and Stesmans, 2000), and MgO's barriers on GaN are 2.3 eV for holes and 0.1 for electrons, against a measured 1.2 and 2.8 (Supardan and colleagues, 2019)."], "quench_ps": 13.8, "partly_crystallised": false, "strongest_bragg_peak_of_the_cations": 0.438, "barriers_ev": {"electrons": -0.701, "holes": 1.225}, "r2scan_gap_at_one_k_point_ev": 1.731, "largest_force_left_ev_angstrom": 0.067, "structure_from_learned_potential": {"lattice_angstrom": [[9.567, 5.524, 0.0], [-9.567, 5.524, 0.0], [0.0, 0.0, 47.586]], "sites_fractional": [["Ga", 0.9999, 0.4999, 0.5894], ["Ga", 0.1606, 0.8319, 0.5876], ["Ga", 0.9961, 0.9999, 0.5876], ["Ga", 0.1661, 0.3282, 0.5879], ["Ga", 0.3277, 0.6634, 0.5893], ["Ga", 0.3284, 0.1614, 0.5902], ["Ga", 0.4942, 0.4946, 0.592], ["Ga", 0.6576, 0.8281, 0.5905], ["Ga", 0.493, 0.9937, 0.5906], ["Ga", 0.6618, 0.329, 0.5887], ["Ga", 0.8302, 0.6682, 0.5892], ["Ga", 0.8314, 0.1665, 0.5913], ["N", 0.1624, 0.6644, 0.5754], ["N", 0.3305, 0.9981, 0.5757], ["N", 0.1656, 0.1622, 0.5749], ["N", 0.3317, 0.4983, 0.5761], ["N", 0.4949, 0.8303, 0.576], ["N", 0.4958, 0.3308, 0.5767], ["N", 0.6602, 0.6624, 0.5772], ["N", 0.8251, 0.9973, 0.5767], ["N", 0.6628, 0.1616, 0.5771], ["N", 0.8305, 0.4987, 0.5769], ["N", 0.9938, 0.8317, 0.5749], ["N", 0.9974, 0.3313, 0.5765], ["Ga", 0.1664, 0.6662, 0.5348], ["Ga", 0.3336, 0.0004, 0.5351], ["Ga", 0.1672, 0.166, 0.5345], ["Ga", 0.3339, 0.5002, 0.5353], ["Ga", 0.4996, 0.8333, 0.5353], ["Ga", 0.499, 0.3334, 0.5355], ["Ga", 0.6653, 0.666, 0.5357], ["Ga", 0.8316, 0.9997, 0.5355], ["Ga", 0.6662, 0.1654, 0.5356], ["Ga", 0.8332, 0.5, 0.5353], ["Ga", 0.9992, 0.8331, 0.5344], ["Ga", 0.9993, 0.3328, 0.5353], ["N", 0.0, 0.5, 0.5216], ["N", 0.1667, 0.8333, 0.5216], ["N", 0.0, 0.0, 0.5216], ["N", 0.1667, 0.3333, 0.5216], ["N", 0.3333, 0.6667, 0.5216], ["N", 0.3333, 0.1667, 0.5216], ["N", 0.5, 0.5, 0.5216], ["N", 0.6667, 0.8333, 0.5216], ["N", 0.5, 0.0, 0.5216], ["N", 0.6667, 0.3333, 0.5216], ["N", 0.8333, 0.6667, 0.5216], ["N", 0.8333, 0.1667, 0.5216], ["Ga", 0.0, 0.5, 0.4805], ["Ga", 0.1667, 0.8333, 0.4805], ["Ga", 0.0, 0.0, 0.4805], ["Ga", 0.1667, 0.3333, 0.4805], ["Ga", 0.3333, 0.6667, 0.4805], ["Ga", 0.3333, 0.1667, 0.4805], ["Ga", 0.5, 0.5, 0.4805], ["Ga", 0.6667, 0.8333, 0.4805], ["Ga", 0.5, 0.0, 0.4805], ["Ga", 0.6667, 0.3333, 0.4805], ["Ga", 0.8333, 0.6667, 0.4805], ["Ga", 0.8333, 0.1667, 0.4805], ["N", 0.1667, 0.6667, 0.467], ["N", 0.3333, 1.0, 0.467], ["N", 0.1667, 0.1667, 0.467], ["N", 0.3333, 0.5, 0.467], ["N", 0.5, 0.8333, 0.467], ["N", 0.5, 0.3333, 0.467], ["N", 0.6667, 0.6667, 0.467], ["N", 0.8333, 1.0, 0.467], ["N", 0.6667, 0.1667, 0.467], ["N", 0.8333, 0.5, 0.467], ["N", 0.0, 0.8333, 0.467], ["N", 1.0, 0.3333, 0.467], ["Ga", 0.1667, 0.6667, 0.4259], ["Ga", 0.3333, 1.0, 0.4259], ["Ga", 0.1667, 0.1667, 0.4259], ["Ga", 0.3333, 0.5, 0.4259], ["Ga", 0.5, 0.8333, 0.4259], ["Ga", 0.5, 0.3333, 0.4259], ["Ga", 0.6667, 0.6667, 0.4259], ["Ga", 0.8333, 1.0, 0.4259], ["Ga", 0.6667, 0.1667, 0.4259], ["Ga", 0.8333, 0.5, 0.4259], ["Ga", 0.0, 0.8333, 0.4259], ["Ga", 1.0, 0.3333, 0.4259], ["N", 0.0, 0.5, 0.4124], ["N", 0.1667, 0.8333, 0.4124], ["N", 0.0, 0.0, 0.4124], ["N", 0.1667, 0.3333, 0.4124], ["N", 0.3333, 0.6667, 0.4124], ["N", 0.3333, 0.1667, 0.4124], ["N", 0.5, 0.5, 0.4124], ["N", 0.6667, 0.8333, 0.4124], ["N", 0.5, 0.0, 0.4124], ["N", 0.6667, 0.3333, 0.4124], ["N", 0.8333, 0.6667, 0.4124], ["N", 0.8333, 0.1667, 0.4124], ["Ga", 0.0, 0.5, 0.3713], ["Ga", 0.1667, 0.8333, 0.3713], ["Ga", 0.0, 0.0, 0.3713], ["Ga", 0.1667, 0.3333, 0.3713], ["Ga", 0.3333, 0.6667, 0.3713], ["Ga", 0.3333, 0.1667, 0.3713], ["Ga", 0.5, 0.5, 0.3713], ["Ga", 0.6667, 0.8333, 0.3713], ["Ga", 0.5, 0.0, 0.3713], ["Ga", 0.6667, 0.3333, 0.3713], ["Ga", 0.8333, 0.6667, 0.3713], ["Ga", 0.8333, 0.1667, 0.3713], ["N", 0.1667, 0.6667, 0.3579], ["N", 0.3333, 1.0, 0.3579], ["N", 0.1667, 0.1667, 0.3579], ["N", 0.3333, 0.5, 0.3579], ["N", 0.5, 0.8333, 0.3579], ["N", 0.5, 0.3333, 0.3579], ["N", 0.6667, 0.6667, 0.3579], ["N", 0.8333, 1.0, 0.3579], ["N", 0.6667, 0.1667, 0.3579], ["N", 0.8333, 0.5, 0.3579], ["N", 0.0, 0.8333, 0.3579], ["N", 1.0, 0.3333, 0.3579], ["H", 0.3333, 1.0, 0.3364], ["H", 0.1667, 0.1667, 0.3364], ["H", 0.3333, 0.5, 0.3364], ["H", 0.5, 0.8333, 0.3364], ["H", 0.6667, 0.6667, 0.3364], ["H", 0.6667, 0.1667, 0.3364], ["H", 0.8333, 0.5, 0.3364], ["H", 0.0, 0.8333, 0.3364], ["H", 1.0, 0.3333, 0.3364], ["Ga", 0.0038, 0.4995, 0.9996], ["Ga", 0.1666, 0.8318, 0.0007], ["Ga", 0.0018, 0.0011, 0.9989], ["Ga", 0.1692, 0.3359, 0.9994], ["Ga", 0.3359, 0.6713, 0.9988], ["Ga", 0.3364, 0.1693, 0.0014], ["Ga", 0.4993, 0.5006, 0.9993], ["Ga", 0.6688, 0.8343, 0.002], ["Ga", 0.5039, 0.0005, 0.003], ["Ga", 0.6675, 0.3346, 0.9998], ["Ga", 0.8366, 0.6687, 0.0006], ["Ga", 0.8355, 0.1675, 0.0005], ["N", 0.1675, 0.6663, 0.0135], ["N", 0.3346, 0.001, 0.0139], ["N", 0.1685, 0.1688, 0.0129], ["N", 0.3344, 0.5017, 0.0129], ["N", 0.5018, 0.833, 0.0148], ["N", 0.5018, 0.3364, 0.0136], ["N", 0.6672, 0.6648, 0.0133], ["N", 0.8372, 0.0018, 0.0139], ["N", 0.6705, 0.1707, 0.014], ["N", 0.8363, 0.5012, 0.0131], ["N", 0.0012, 0.8355, 0.0137], ["N", 0.0027, 0.333, 0.0135], ["Ga", 0.1669, 0.6663, 0.0543], ["Ga", 0.3331, 1.0, 0.0549], ["Ga", 0.1664, 0.167, 0.0542], ["Ga", 0.3335, 0.5003, 0.054], ["Ga", 0.4997, 0.8324, 0.0551], ["Ga", 0.5006, 0.3342, 0.0546], ["Ga", 0.6666, 0.6659, 0.0545], ["Ga", 0.8344, 0.0005, 0.0546], ["Ga", 0.6678, 0.1679, 0.0549], ["Ga", 0.8341, 0.5002, 0.0542], ["Ga", 0.0002, 0.8339, 0.0545], ["Ga", 0.0007, 0.3335, 0.0544], ["N", 0.0, 0.5, 0.068], ["N", 0.1667, 0.8333, 0.068], ["N", 0.0, 0.0, 0.068], ["N", 0.1667, 0.3333, 0.068], ["N", 0.3333, 0.6667, 0.068], ["N", 0.3333, 0.1667, 0.068], ["N", 0.5, 0.5, 0.068], ["N", 0.6667, 0.8333, 0.068], ["N", 0.5, 0.0, 0.068], ["N", 0.6667, 0.3333, 0.068], ["N", 0.8333, 0.6667, 0.068], ["N", 0.8333, 0.1667, 0.068], ["Ga", 0.0, 0.5, 0.1092], ["Ga", 0.1667, 0.8333, 0.1092], ["Ga", 0.0, 0.0, 0.1092], ["Ga", 0.1667, 0.3333, 0.1092], ["Ga", 0.3333, 0.6667, 0.1092], ["Ga", 0.3333, 0.1667, 0.1092], ["Ga", 0.5, 0.5, 0.1092], ["Ga", 0.6667, 0.8333, 0.1092], ["Ga", 0.5, 0.0, 0.1092], ["Ga", 0.6667, 0.3333, 0.1092], ["Ga", 0.8333, 0.6667, 0.1092], ["Ga", 0.8333, 0.1667, 0.1092], ["N", 0.1667, 0.6667, 0.1226], ["N", 0.3333, 1.0, 0.1226], ["N", 0.1667, 0.1667, 0.1226], ["N", 0.3333, 0.5, 0.1226], ["N", 0.5, 0.8333, 0.1226], ["N", 0.5, 0.3333, 0.1226], ["N", 0.6667, 0.6667, 0.1226], ["N", 0.8333, 1.0, 0.1226], ["N", 0.6667, 0.1667, 0.1226], ["N", 0.8333, 0.5, 0.1226], ["N", 0.0, 0.8333, 0.1226], ["N", 1.0, 0.3333, 0.1226], ["Ga", 0.1667, 0.6667, 0.1637], ["Ga", 0.3333, 1.0, 0.1637], ["Ga", 0.1667, 0.1667, 0.1637], ["Ga", 0.3333, 0.5, 0.1637], ["Ga", 0.5, 0.8333, 0.1637], ["Ga", 0.5, 0.3333, 0.1637], ["Ga", 0.6667, 0.6667, 0.1637], ["Ga", 0.8333, 1.0, 0.1637], ["Ga", 0.6667, 0.1667, 0.1637], ["Ga", 0.8333, 0.5, 0.1637], ["Ga", 0.0, 0.8333, 0.1637], ["Ga", 1.0, 0.3333, 0.1637], ["N", 0.0, 0.5, 0.1772], ["N", 0.1667, 0.8333, 0.1772], ["N", 0.0, 0.0, 0.1772], ["N", 0.1667, 0.3333, 0.1772], ["N", 0.3333, 0.6667, 0.1772], ["N", 0.3333, 0.1667, 0.1772], ["N", 0.5, 0.5, 0.1772], ["N", 0.6667, 0.8333, 0.1772], ["N", 0.5, 0.0, 0.1772], ["N", 0.6667, 0.3333, 0.1772], ["N", 0.8333, 0.6667, 0.1772], ["N", 0.8333, 0.1667, 0.1772], ["Ga", 0.0, 0.5, 0.2183], ["Ga", 0.1667, 0.8333, 0.2183], ["Ga", 0.0, 0.0, 0.2183], ["Ga", 0.1667, 0.3333, 0.2183], ["Ga", 0.3333, 0.6667, 0.2183], ["Ga", 0.3333, 0.1667, 0.2183], ["Ga", 0.5, 0.5, 0.2183], ["Ga", 0.6667, 0.8333, 0.2183], ["Ga", 0.5, 0.0, 0.2183], ["Ga", 0.6667, 0.3333, 0.2183], ["Ga", 0.8333, 0.6667, 0.2183], ["Ga", 0.8333, 0.1667, 0.2183], ["N", 0.1667, 0.6667, 0.2318], ["N", 0.3333, 1.0, 0.2318], ["N", 0.1667, 0.1667, 0.2318], ["N", 0.3333, 0.5, 0.2318], ["N", 0.5, 0.8333, 0.2318], ["N", 0.5, 0.3333, 0.2318], ["N", 0.6667, 0.6667, 0.2318], ["N", 0.8333, 1.0, 0.2318], ["N", 0.6667, 0.1667, 0.2318], ["N", 0.8333, 0.5, 0.2318], ["N", 0.0, 0.8333, 0.2318], ["N", 1.0, 0.3333, 0.2318], ["H", 0.3333, 1.0, 0.2532], ["H", 0.1667, 0.1667, 0.2532], ["H", 0.3333, 0.5, 0.2532], ["H", 0.5, 0.8333, 0.2532], ["H", 0.6667, 0.6667, 0.2532], ["H", 0.6667, 0.1667, 0.2532], ["H", 0.8333, 0.5, 0.2532], ["H", 0.0, 0.8333, 0.2532], ["H", 1.0, 0.3333, 0.2532], ["Lu", 0.3517, 0.0026, 0.9427], ["Lu", 0.842, 0.5019, 0.9385], ["O", 0.2331, 0.1457, 0.7423], ["O", 0.8496, 0.875, 0.6769], ["In", 0.5151, 0.6862, 0.8661], ["Lu", 0.325, 0.3315, 0.7697], ["O", 0.6803, 0.9796, 0.7184], ["O", 0.8948, 0.3739, 0.7944], ["O", 0.8965, 0.8849, 0.8566], ["O", 0.9975, 0.4939, 0.6292], ["O", 0.8418, 0.8238, 0.9102], ["In", 0.8729, 0.0004, 0.8874], ["O", 0.6858, 0.812, 0.7631], ["In", 0.8845, 0.2363, 0.8242], ["In", 0.0587, 0.1871, 0.7178], ["O", 0.3675, 0.7408, 0.74], ["O", 0.8487, 0.1761, 0.6309], ["O", 0.0208, 0.3536, 0.8552], ["Lu", 0.354, 0.1504, 0.88], ["O", 0.394, 0.7406, 0.6818], ["Lu", 0.671, 0.6835, 0.9373], ["O", 0.1567, 0.4753, 0.9054], ["O", 0.6924, 0.1537, 0.8447], ["O", 0.3438, 0.678, 0.9612], ["O", 0.5885, 0.0803, 0.7818], ["In", 0.5445, 0.4245, 0.8297], ["O", 0.4956, 0.504, 0.9593], ["Lu", 0.0205, 0.8379, 0.9344], ["In", 0.8536, 0.3275, 0.7164], ["In", 0.6719, 0.219, 0.8834], ["In", 0.3425, 0.5676, 0.7108], ["O", 0.34, 0.1636, 0.6292], ["O", 0.5484, 0.614, 0.6983], ["O", 0.8488, 0.357, 0.9068], ["O", 0.4799, 0.4847, 0.6312], ["O", 0.8324, 0.1578, 0.9615], ["O", 0.6858, 0.5226, 0.9125], ["In", 0.9985, 0.8534, 0.6495], ["Lu", 0.9752, 0.6716, 0.7131], ["In", 0.5141, 0.3458, 0.9341], ["O", 0.5287, 0.4236, 0.7504], ["O", 0.0182, 0.0027, 0.9603], ["O", 0.9843, 0.6595, 0.9069], ["In", 0.4782, 0.9031, 0.7108], ["Lu", 0.9857, 0.3134, 0.9349], ["In", 0.1834, 0.331, 0.8743], ["O", 0.2252, 0.1897, 0.8537], ["O", 0.1896, 0.3783, 0.7948], ["O", 0.0794, 0.0601, 0.7998], ["O", 0.7187, 0.0445, 0.8988], ["Lu", 0.0507, 0.3596, 0.6513], ["O", 0.8977, 0.7512, 0.7918], ["O", 0.1623, 0.3036, 0.6257], ["O", 0.6492, 0.6208, 0.8506], ["Lu", 0.5018, 0.167, 0.6521], ["Lu", 0.2956, 0.8209, 0.6515], ["O", 0.449, 0.278, 0.684], ["O", 0.0159, 0.527, 0.7333], ["In", 0.0166, 0.5126, 0.8811], ["O", 0.5132, 0.0021, 0.9644], ["O", 0.1728, 0.8418, 0.9623], ["O", 0.6668, 0.2938, 0.7316], ["O", 0.9919, 0.4742, 0.9612], ["Lu", 0.609, 0.446, 0.7095], ["Lu", 0.7429, 0.0287, 0.7628], ["O", 0.5059, 0.1547, 0.9126], ["In", 0.307, 0.3034, 0.6551], ["Lu", 0.3331, 0.5348, 0.934], ["Lu", 0.3255, 0.5751, 0.8131], ["In", 0.8832, 0.9071, 0.8144], ["O", 0.3363, 0.3215, 0.9104], ["O", 0.2194, 0.3976, 0.7364], ["O", 0.1565, 0.6196, 0.7934], ["O", 0.4806, 0.5319, 0.798], ["O", 0.1465, 0.8288, 0.6255], ["O", 0.9405, 0.9831, 0.7364], ["Lu", 0.6645, 0.9922, 0.9416], ["Lu", 0.6758, 0.6212, 0.7727], ["O", 0.263, 0.4581, 0.6727], ["Lu", 0.0683, 0.4201, 0.7663], ["O", 0.8365, 0.6727, 0.6287], ["O", 0.9192, 0.2237, 0.7472], ["O", 0.1417, 0.849, 0.7356], ["O", 0.9516, 0.259, 0.6895], ["In", 0.8159, 0.9919, 0.6478], ["O", 0.2382, 0.9301, 0.7896], ["O", 0.1697, 0.3378, 0.9592], ["O", 0.0356, 0.1783, 0.9056], ["O", 0.427, 0.2497, 0.8], ["O", 0.6648, 0.3486, 0.9614], ["O", 0.6644, 0.324, 0.628], ["O", 0.7076, 0.4653, 0.7988], ["O", 0.3479, 0.1753, 0.9616], ["In", 0.1743, 0.1676, 0.9372], ["O", 0.9837, 0.9979, 0.6258], ["O", 0.404, 0.0042, 0.6862], ["O", 0.4757, 0.7886, 0.8337], ["O", 0.5159, 0.6881, 0.9091], ["O", 0.2015, 0.009, 0.9131], ["O", 0.804, 0.0376, 0.8074], ["In", 0.0788, 0.9564, 0.7634], ["O", 0.7873, 0.6506, 0.7304], ["Lu", 0.7448, 0.8182, 0.7165], ["In", 0.606, 0.2784, 0.7737], ["In", 0.4718, 0.6461, 0.6519], ["Lu", 0.9332, 0.5776, 0.8071], ["O", 0.3679, 0.0221, 0.8473], ["In", 0.8259, 0.4982, 0.6448], ["Lu", 0.8233, 0.6671, 0.877], ["O", 0.1491, 0.1403, 0.6829], ["O", 0.9293, 0.5826, 0.8507], ["O", 0.68, 0.8405, 0.9635], ["O", 0.3353, 0.5061, 0.8536], ["O", 0.3204, 0.6688, 0.6276], ["O", 0.8451, 0.6769, 0.9612], ["In", 0.2544, 0.0772, 0.8197], ["In", 0.2409, 0.783, 0.7647], ["O", 0.469, 0.9861, 0.6293], ["Lu", 0.5179, 0.9948, 0.824], ["Lu", 0.2458, 0.0447, 0.7041], ["O", 0.5561, 0.3149, 0.8645], ["O", 0.1084, 0.8218, 0.6813], ["O", 0.6401, 0.8225, 0.6299], ["O", 0.8166, 0.4828, 0.6878]]}, "structure_after_r2scan": {"lattice_angstrom": [[9.567, 5.524, 0.0], [-9.567, 5.524, 0.0], [0.0, 0.0, 47.586]], "sites_fractional": [["Ga", 0.002, 0.5021, 0.5891], ["Ga", 0.1628, 0.8337, 0.5879], ["Ga", 0.9983, 0.0016, 0.5876], ["Ga", 0.1676, 0.3299, 0.5876], ["Ga", 0.3298, 0.6651, 0.5893], ["Ga", 0.3305, 0.1631, 0.5901], ["Ga", 0.4959, 0.4963, 0.5917], ["Ga", 0.6602, 0.8305, 0.5904], ["Ga", 0.4954, 0.9956, 0.5903], ["Ga", 0.6637, 0.3309, 0.5885], ["Ga", 0.8324, 0.6708, 0.5894], ["Ga", 0.8337, 0.1687, 0.5909], ["N", 0.1648, 0.6668, 0.5755], ["N", 0.3323, 0.9996, 0.5757], ["N", 0.1675, 0.1638, 0.5749], ["N", 0.3335, 0.5002, 0.576], ["N", 0.497, 0.832, 0.576], ["N", 0.4975, 0.3324, 0.5765], ["N", 0.6623, 0.6644, 0.5772], ["N", 0.8275, 0.9993, 0.5765], ["N", 0.6648, 0.1638, 0.5769], ["N", 0.8324, 0.501, 0.5769], ["N", 0.9963, 0.8335, 0.575], ["N", 0.9993, 0.3337, 0.5762], ["Ga", 0.1668, 0.6666, 0.5348], ["Ga", 0.3337, 0.0005, 0.5351], ["Ga", 0.1674, 0.1662, 0.5345], ["Ga", 0.3341, 0.5006, 0.5352], ["Ga", 0.4998, 0.8335, 0.5353], ["Ga", 0.4992, 0.3335, 0.5355], ["Ga", 0.6656, 0.6662, 0.5357], ["Ga", 0.8318, 0.9998, 0.5354], ["Ga", 0.6664, 0.1656, 0.5356], ["Ga", 0.8335, 0.5005, 0.5353], ["Ga", 0.9995, 0.8332, 0.5345], ["Ga", 0.9996, 0.3332, 0.5351], ["N", 0.0, 0.5, 0.5216], ["N", 0.1667, 0.8333, 0.5216], ["N", 0.0, 0.0, 0.5216], ["N", 0.1667, 0.3333, 0.5216], ["N", 0.3333, 0.6667, 0.5216], ["N", 0.3333, 0.1667, 0.5216], ["N", 0.5, 0.5, 0.5216], ["N", 0.6667, 0.8333, 0.5216], ["N", 0.5, 0.0, 0.5216], ["N", 0.6667, 0.3333, 0.5216], ["N", 0.8333, 0.6667, 0.5216], ["N", 0.8333, 0.1667, 0.5216], ["Ga", 0.0, 0.5, 0.4805], ["Ga", 0.1667, 0.8333, 0.4805], ["Ga", 0.0, 0.0, 0.4805], ["Ga", 0.1667, 0.3333, 0.4805], ["Ga", 0.3333, 0.6667, 0.4805], ["Ga", 0.3333, 0.1667, 0.4805], ["Ga", 0.5, 0.5, 0.4805], ["Ga", 0.6667, 0.8333, 0.4805], ["Ga", 0.5, 0.0, 0.4805], ["Ga", 0.6667, 0.3333, 0.4805], ["Ga", 0.8333, 0.6667, 0.4805], ["Ga", 0.8333, 0.1667, 0.4805], ["N", 0.1667, 0.6667, 0.467], ["N", 0.3333, 1.0, 0.467], ["N", 0.1667, 0.1667, 0.467], ["N", 0.3333, 0.5, 0.467], ["N", 0.5, 0.8333, 0.467], ["N", 0.5, 0.3333, 0.467], ["N", 0.6667, 0.6667, 0.467], ["N", 0.8333, 1.0, 0.467], ["N", 0.6667, 0.1667, 0.467], ["N", 0.8333, 0.5, 0.467], ["N", 0.0, 0.8333, 0.467], ["N", 1.0, 0.3333, 0.467], ["Ga", 0.1667, 0.6667, 0.4259], ["Ga", 0.3333, 1.0, 0.4259], ["Ga", 0.1667, 0.1667, 0.4259], ["Ga", 0.3333, 0.5, 0.4259], ["Ga", 0.5, 0.8333, 0.4259], ["Ga", 0.5, 0.3333, 0.4259], ["Ga", 0.6667, 0.6667, 0.4259], ["Ga", 0.8333, 1.0, 0.4259], ["Ga", 0.6667, 0.1667, 0.4259], ["Ga", 0.8333, 0.5, 0.4259], ["Ga", 0.0, 0.8333, 0.4259], ["Ga", 1.0, 0.3333, 0.4259], ["N", 0.0, 0.5, 0.4124], ["N", 0.1667, 0.8333, 0.4124], ["N", 0.0, 0.0, 0.4124], ["N", 0.1667, 0.3333, 0.4124], ["N", 0.3333, 0.6667, 0.4124], ["N", 0.3333, 0.1667, 0.4124], ["N", 0.5, 0.5, 0.4124], ["N", 0.6667, 0.8333, 0.4124], ["N", 0.5, 0.0, 0.4124], ["N", 0.6667, 0.3333, 0.4124], ["N", 0.8333, 0.6667, 0.4124], ["N", 0.8333, 0.1667, 0.4124], ["Ga", 0.0, 0.5, 0.3713], ["Ga", 0.1667, 0.8333, 0.3713], ["Ga", 0.0, 0.0, 0.3713], ["Ga", 0.1667, 0.3333, 0.3713], ["Ga", 0.3333, 0.6667, 0.3713], ["Ga", 0.3333, 0.1667, 0.3713], ["Ga", 0.5, 0.5, 0.3713], ["Ga", 0.6667, 0.8333, 0.3713], ["Ga", 0.5, 0.0, 0.3713], ["Ga", 0.6667, 0.3333, 0.3713], ["Ga", 0.8333, 0.6667, 0.3713], ["Ga", 0.8333, 0.1667, 0.3713], ["N", 0.1667, 0.6667, 0.3579], ["N", 0.3333, 1.0, 0.3579], ["N", 0.1667, 0.1667, 0.3579], ["N", 0.3333, 0.5, 0.3579], ["N", 0.5, 0.8333, 0.3579], ["N", 0.5, 0.3333, 0.3579], ["N", 0.6667, 0.6667, 0.3579], ["N", 0.8333, 1.0, 0.3579], ["N", 0.6667, 0.1667, 0.3579], ["N", 0.8333, 0.5, 0.3579], ["N", 0.0, 0.8333, 0.3579], ["N", 1.0, 0.3333, 0.3579], ["H", 0.3333, 1.0, 0.3364], ["H", 0.1667, 0.1667, 0.3364], ["H", 0.3333, 0.5, 0.3364], ["H", 0.5, 0.8333, 0.3364], ["H", 0.6667, 0.6667, 0.3364], ["H", 0.6667, 0.1667, 0.3364], ["H", 0.8333, 0.5, 0.3364], ["H", 0.0, 0.8333, 0.3364], ["H", 1.0, 0.3333, 0.3364], ["Ga", 0.0033, 0.4986, 0.9994], ["Ga", 0.1674, 0.8318, 0.0005], ["Ga", 0.0023, 0.0011, 0.999], ["Ga", 0.169, 0.3358, 0.9993], ["Ga", 0.3359, 0.6708, 0.9989], ["Ga", 0.3369, 0.1695, 0.0014], ["Ga", 0.4991, 0.5003, 0.9993], ["Ga", 0.6692, 0.8344, 0.0022], ["Ga", 0.5041, 0.0003, 0.0028], ["Ga", 0.6676, 0.3346, 0.9999], ["Ga", 0.8373, 0.6686, 0.0006], ["Ga", 0.8351, 0.1664, 0.0002], ["N", 0.1673, 0.6658, 0.0134], ["N", 0.3352, 0.0012, 0.0137], ["N", 0.1689, 0.169, 0.0129], ["N", 0.3343, 0.5013, 0.013], ["N", 0.502, 0.833, 0.0147], ["N", 0.5021, 0.3364, 0.0136], ["N", 0.6677, 0.6647, 0.0132], ["N", 0.8377, 0.0018, 0.0139], ["N", 0.6708, 0.1704, 0.0139], ["N", 0.8366, 0.501, 0.0131], ["N", 0.0021, 0.8355, 0.0136], ["N", 0.0023, 0.3322, 0.0133], ["Ga", 0.1667, 0.6662, 0.0542], ["Ga", 0.3331, 1.0, 0.0548], ["Ga", 0.1664, 0.1671, 0.0542], ["Ga", 0.3334, 0.5002, 0.054], ["Ga", 0.4996, 0.8324, 0.0551], ["Ga", 0.5006, 0.3343, 0.0546], ["Ga", 0.6666, 0.6658, 0.0545], ["Ga", 0.8345, 0.0007, 0.0546], ["Ga", 0.6678, 0.1678, 0.0547], ["Ga", 0.8341, 0.5002, 0.0542], ["Ga", 0.0002, 0.8339, 0.0545], ["Ga", 0.0005, 0.3333, 0.0543], ["N", 0.0, 0.5, 0.068], ["N", 0.1667, 0.8333, 0.068], ["N", 0.0, 0.0, 0.068], ["N", 0.1667, 0.3333, 0.068], ["N", 0.3333, 0.6667, 0.068], ["N", 0.3333, 0.1667, 0.068], ["N", 0.5, 0.5, 0.068], ["N", 0.6667, 0.8333, 0.068], ["N", 0.5, 0.0, 0.068], ["N", 0.6667, 0.3333, 0.068], ["N", 0.8333, 0.6667, 0.068], ["N", 0.8333, 0.1667, 0.068], ["Ga", 0.0, 0.5, 0.1092], ["Ga", 0.1667, 0.8333, 0.1092], ["Ga", 0.0, 0.0, 0.1092], ["Ga", 0.1667, 0.3333, 0.1092], ["Ga", 0.3333, 0.6667, 0.1092], ["Ga", 0.3333, 0.1667, 0.1092], ["Ga", 0.5, 0.5, 0.1092], ["Ga", 0.6667, 0.8333, 0.1092], ["Ga", 0.5, 0.0, 0.1092], ["Ga", 0.6667, 0.3333, 0.1092], ["Ga", 0.8333, 0.6667, 0.1092], ["Ga", 0.8333, 0.1667, 0.1092], ["N", 0.1667, 0.6667, 0.1226], ["N", 0.3333, 1.0, 0.1226], ["N", 0.1667, 0.1667, 0.1226], ["N", 0.3333, 0.5, 0.1226], ["N", 0.5, 0.8333, 0.1226], ["N", 0.5, 0.3333, 0.1226], ["N", 0.6667, 0.6667, 0.1226], ["N", 0.8333, 1.0, 0.1226], ["N", 0.6667, 0.1667, 0.1226], ["N", 0.8333, 0.5, 0.1226], ["N", 0.0, 0.8333, 0.1226], ["N", 1.0, 0.3333, 0.1226], ["Ga", 0.1667, 0.6667, 0.1637], ["Ga", 0.3333, 1.0, 0.1637], ["Ga", 0.1667, 0.1667, 0.1637], ["Ga", 0.3333, 0.5, 0.1637], ["Ga", 0.5, 0.8333, 0.1637], ["Ga", 0.5, 0.3333, 0.1637], ["Ga", 0.6667, 0.6667, 0.1637], ["Ga", 0.8333, 1.0, 0.1637], ["Ga", 0.6667, 0.1667, 0.1637], ["Ga", 0.8333, 0.5, 0.1637], ["Ga", 0.0, 0.8333, 0.1637], ["Ga", 1.0, 0.3333, 0.1637], ["N", 0.0, 0.5, 0.1772], ["N", 0.1667, 0.8333, 0.1772], ["N", 0.0, 0.0, 0.1772], ["N", 0.1667, 0.3333, 0.1772], ["N", 0.3333, 0.6667, 0.1772], ["N", 0.3333, 0.1667, 0.1772], ["N", 0.5, 0.5, 0.1772], ["N", 0.6667, 0.8333, 0.1772], ["N", 0.5, 0.0, 0.1772], ["N", 0.6667, 0.3333, 0.1772], ["N", 0.8333, 0.6667, 0.1772], ["N", 0.8333, 0.1667, 0.1772], ["Ga", 0.0, 0.5, 0.2183], ["Ga", 0.1667, 0.8333, 0.2183], ["Ga", 0.0, 0.0, 0.2183], ["Ga", 0.1667, 0.3333, 0.2183], ["Ga", 0.3333, 0.6667, 0.2183], ["Ga", 0.3333, 0.1667, 0.2183], ["Ga", 0.5, 0.5, 0.2183], ["Ga", 0.6667, 0.8333, 0.2183], ["Ga", 0.5, 0.0, 0.2183], ["Ga", 0.6667, 0.3333, 0.2183], ["Ga", 0.8333, 0.6667, 0.2183], ["Ga", 0.8333, 0.1667, 0.2183], ["N", 0.1667, 0.6667, 0.2318], ["N", 0.3333, 1.0, 0.2318], ["N", 0.1667, 0.1667, 0.2318], ["N", 0.3333, 0.5, 0.2318], ["N", 0.5, 0.8333, 0.2318], ["N", 0.5, 0.3333, 0.2318], ["N", 0.6667, 0.6667, 0.2318], ["N", 0.8333, 1.0, 0.2318], ["N", 0.6667, 0.1667, 0.2318], ["N", 0.8333, 0.5, 0.2318], ["N", 0.0, 0.8333, 0.2318], ["N", 1.0, 0.3333, 0.2318], ["H", 0.3333, 1.0, 0.2532], ["H", 0.1667, 0.1667, 0.2532], ["H", 0.3333, 0.5, 0.2532], ["H", 0.5, 0.8333, 0.2532], ["H", 0.6667, 0.6667, 0.2532], ["H", 0.6667, 0.1667, 0.2532], ["H", 0.8333, 0.5, 0.2532], ["H", 0.0, 0.8333, 0.2532], ["H", 1.0, 0.3333, 0.2532], ["Lu", 0.3526, 0.0034, 0.9422], ["Lu", 0.8417, 0.5006, 0.9381], ["O", 0.2331, 0.1409, 0.7422], ["O", 0.8571, 0.882, 0.6767], ["In", 0.5143, 0.6838, 0.8668], ["Lu", 0.3258, 0.3295, 0.7691], ["O", 0.6807, 0.9823, 0.7165], ["O", 0.8799, 0.3695, 0.7934], ["O", 0.9031, 0.8838, 0.8579], ["O", 0.0007, 0.4989, 0.6289], ["O", 0.8398, 0.8221, 0.9105], ["In", 0.872, 0.9983, 0.8879], ["O", 0.6768, 0.807, 0.7601], ["In", 0.8821, 0.2331, 0.8232], ["In", 0.0538, 0.1946, 0.7154], ["O", 0.3627, 0.7335, 0.74], ["O", 0.8533, 0.1808, 0.6302], ["O", 0.0219, 0.3549, 0.8537], ["Lu", 0.3551, 0.1543, 0.8802], ["O", 0.3904, 0.7368, 0.6823], ["Lu", 0.67, 0.6824, 0.9377], ["O", 0.1546, 0.4722, 0.9051], ["O", 0.6899, 0.1484, 0.8429], ["O", 0.3411, 0.6747, 0.9613], ["O", 0.6143, 0.0811, 0.7826], ["In", 0.5475, 0.4264, 0.8294], ["O", 0.4939, 0.5028, 0.9594], ["Lu", 0.021, 0.8377, 0.9342], ["In", 0.8462, 0.3315, 0.7158], ["In", 0.6706, 0.2144, 0.8819], ["In", 0.3476, 0.562, 0.7112], ["O", 0.3434, 0.1658, 0.6291], ["O", 0.5545, 0.6215, 0.6944], ["O", 0.8485, 0.3562, 0.9057], ["O", 0.4812, 0.4866, 0.6307], ["O", 0.83, 0.1539, 0.9611], ["O", 0.6846, 0.5219, 0.9125], ["In", 0.0055, 0.8595, 0.6501], ["Lu", 0.9777, 0.6754, 0.7135], ["In", 0.5145, 0.3451, 0.9341], ["O", 0.5061, 0.4624, 0.7452], ["O", 0.0195, 0.0032, 0.9603], ["O", 0.9848, 0.6595, 0.9068], ["In", 0.4753, 0.8972, 0.7113], ["Lu", 0.9827, 0.3103, 0.9345], ["In", 0.1809, 0.3264, 0.8737], ["O", 0.2335, 0.194, 0.8514], ["O", 0.1867, 0.3755, 0.7934], ["O", 0.1082, 0.0502, 0.7986], ["O", 0.7188, 0.0447, 0.8982], ["Lu", 0.0531, 0.3647, 0.6509], ["O", 0.9082, 0.7617, 0.7902], ["O", 0.1644, 0.3077, 0.6252], ["O", 0.6494, 0.6208, 0.8513], ["Lu", 0.5066, 0.1694, 0.6518], ["Lu", 0.3018, 0.8246, 0.6518], ["O", 0.4473, 0.275, 0.6845], ["O", 0.0129, 0.527, 0.7327], ["In", 0.0184, 0.513, 0.8805], ["O", 0.5122, 0.0008, 0.9643], ["O", 0.174, 0.8424, 0.962], ["O", 0.6706, 0.3182, 0.7349], ["O", 0.9884, 0.4699, 0.9611], ["Lu", 0.608, 0.4514, 0.7092], ["Lu", 0.7547, 0.026, 0.7616], ["O", 0.508, 0.1566, 0.9123], ["In", 0.3088, 0.3062, 0.6544], ["Lu", 0.3309, 0.5337, 0.9337], ["Lu", 0.3186, 0.5674, 0.8141], ["In", 0.9133, 0.9178, 0.8163], ["O", 0.3369, 0.3234, 0.9105], ["O", 0.2098, 0.3917, 0.7356], ["O", 0.1466, 0.6138, 0.7932], ["O", 0.4769, 0.5273, 0.7993], ["O", 0.1514, 0.8321, 0.626], ["O", 0.9308, 0.9938, 0.7357], ["Lu", 0.6612, 0.988, 0.9411], ["Lu", 0.6671, 0.6218, 0.7716], ["O", 0.2617, 0.454, 0.6734], ["Lu", 0.0653, 0.42, 0.7653], ["O", 0.8422, 0.678, 0.6288], ["O", 0.9133, 0.2293, 0.7455], ["O", 0.1401, 0.8446, 0.7394], ["O", 0.942, 0.2612, 0.688], ["In", 0.8214, 0.998, 0.6477], ["O", 0.3197, 0.9317, 0.7968], ["O", 0.1678, 0.337, 0.9592], ["O", 0.0363, 0.1771, 0.9052], ["O", 0.4466, 0.2545, 0.7976], ["O", 0.6651, 0.3497, 0.9615], ["O", 0.6676, 0.3274, 0.6278], ["O", 0.7128, 0.4786, 0.7982], ["O", 0.3487, 0.1757, 0.9617], ["In", 0.1751, 0.1685, 0.9373], ["O", 0.9869, 0.0001, 0.6257], ["O", 0.4108, 0.0064, 0.6861], ["O", 0.4715, 0.7802, 0.8338], ["O", 0.5159, 0.6928, 0.9098], ["O", 0.2009, 0.0104, 0.9129], ["O", 0.8404, 0.0473, 0.8048], ["In", 0.0606, 0.9543, 0.7602], ["O", 0.7891, 0.6561, 0.7296], ["Lu", 0.7391, 0.8159, 0.7144], ["In", 0.6472, 0.2813, 0.7785], ["In", 0.4781, 0.6506, 0.652], ["Lu", 0.9358, 0.5841, 0.8066], ["O", 0.3761, 0.0228, 0.8506], ["In", 0.8287, 0.5021, 0.6447], ["Lu", 0.8224, 0.6648, 0.8773], ["O", 0.1494, 0.1431, 0.6823], ["O", 0.932, 0.5867, 0.8502], ["O", 0.6794, 0.8398, 0.9637], ["O", 0.3329, 0.5051, 0.8547], ["O", 0.3247, 0.6711, 0.6277], ["O", 0.8461, 0.6763, 0.9611], ["In", 0.2839, 0.0803, 0.8185], ["In", 0.2494, 0.7856, 0.7666], ["O", 0.4734, 0.9894, 0.6291], ["Lu", 0.5048, 0.9794, 0.8225], ["Lu", 0.2575, 0.0591, 0.7032], ["O", 0.5602, 0.3166, 0.8638], ["O", 0.1153, 0.8309, 0.6827], ["O", 0.6454, 0.8279, 0.6297], ["O", 0.8164, 0.4846, 0.6876]]}, "definitions": "The barrier for holes is the channel's valence edge less the insulator's, and that for electrons is the insulator's conduction edge less the channel's. By our own rule, the glass's valence edge passes over one filled level for every 20 anions, which in oxides usually puts it 0.2 to 0.7 eV under the highest, and with nitrogen can put it further. Its conduction edge passes over up to as many empty levels that are spread over fewer than ten atoms.", "run_times": ["r²SCAN and HSE06 on the channel's crystal (4 atoms): 11 s on 16 vCPUs (Intel Xeon).", "melt, quench and vibrations of the glass with PET-MAD, 6 runs (110 atoms): 2,014 to 2,132 s each on 4 vCPUs (AMD EPYC).", "r²SCAN relaxation of the glass in the DFT code, 6 runs (110 atoms): 348 to 1,799 s each on 16 vCPUs (Intel Xeon).", "levels of the glass in the DFT code, once with HSE06 and twice with dielectric-dependent PBE0, 6 runs (110 atoms): 777 to 2,196 s each on 16 vCPUs (Intel Xeon).", "melt and quench of the insulator on the channel with PET-MAD, 10 runs (292 atoms): 897 to 1,682 s each on 16 vCPUs (AMD EPYC, Intel Xeon).", "r²SCAN relaxation of the stack in the DFT code, 10 runs (382 atoms): 546 to 1,204 s each on 16 vCPUs (Intel Xeon)."]}